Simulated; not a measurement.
{"formula": "CoAuF5", "space_group": "C2/c", "property": "magnetic ground state among collinear orders", "method": {"name": "r²SCAN+U (U = 2.3 eV on Co)", "program": "dft", "known_error": "On oxides and halides with a U in our tests, it told rightly whether a magnet has a net moment or is an antiferromagnet in 158 of 184, missed measured ordered moments by 0.3 μB on average, and gave an order to 10 of 11 that really have none. Its competing phases and elements may have used any of our builds. Put on one zero, their energies agreed within 0.13 meV per atom in nine of ten, but about one magnetic run in fifty ended in another state."}, "notes": ["The moments are spins alone, and a site's is that within a sphere whose radius is about 0.4 of its atom's shortest bond.", "The values with spin–orbit coupling rest on a further run, with no atom moved and the spins started along c. All the others leave it out.", "In our tests on five chlorides and bromides, the gap in r²SCAN with a U was up to 1.5 eV too narrow. We have tested no fluoride, whose gap may be several eV too narrow."], "caution": "Some of these results are doubtful; see the notes after them.", "values": {"magnetic_order": "antiferromagnetic", "kind_of_order_is_decided_in_this_method": true, "net_moment_μB_per_formula_unit": 0.0, "site_moments_μB": {"Co": [2.6, -2.6]}, "with_spin_orbit": {"sizes_of_spin_moments_μB": {"Co": 2.6}}, "without_it_on_the_same_k_points": {"sizes_of_spin_moments_μB": {"Co": 2.6}}, "list_of_orders": [{"order": "the ground state's order (spins opposed in all of the Co–Co pairs at 3.82 Å and none at 5.24 Å)", "energy_meV_per_magnetic_atom": -8.1}, {"order": "spins opposed in all of the Co–Co pairs at 3.82 Å and all at 5.24 Å", "energy_meV_per_magnetic_atom": -6.9}, {"order": "spins opposed in all of the Co–Co pairs at 3.82 Å and half at 5.24 Å", "energy_meV_per_magnetic_atom": -6.6}, {"order": "spins opposed in half of the Co–Co pairs at 3.82 Å and none at 5.24 Å", "energy_meV_per_magnetic_atom": -4.0}, {"order": "parallel spins", "energy_meV_per_magnetic_atom": 0}]}, "structure": {"cell": {"a": 7.234, "b": 7.586, "c": 7.631, "beta": 109.59}, "sites": [["Co", "4a", 0, 0, 0], ["Au", "4b", 0, 0.5, 0], ["F", "4e", 0, 0.0536, 0.25], ["F", "8f", 0.0487, 0.2568, 0.9499], ["F", "8f", 0.2034, 0.4355, 0.3969]], "relaxed_in": "r²SCAN+U (U = 2.3 eV on Co)", "starting_structure": "a guess, made by putting other elements into another crystal's structure, and relaxing or resizing it with learned potentials"}, "ground_state": {"method": "r²SCAN+U", "program": "dft", "energy_above_hull_meV_per_atom": 17}, "notes_on_the_results": {"notes": ["By their coarse meshes of k-points, the list's energies can be several meV off.", "In a separate calculation of its elastic constants at 0 K, a strain lowered the structure's energy, so it came out mechanically unstable. These values are for it undistorted.", "Spins are opposed in all of the Co–Co pairs at 3.82 Å and in none at 5.24 Å. The spins form alternating (001) layers, 3.6 Å apart. The pairs that F bridges at over 140° are Co–F–Co at 3.82 Å (156°), all opposed.", "This is the lowest state found from ten collinear starts. The list's distances and energies, per Co, are from rougher runs with fewer k-points, on the structure relaxed from parallel spins. With the full k-points, and relaxed only where that promised a gain, this state lies 8.2 meV per Co below parallel spins. Relaxing this order promised next to no gain, so its structure is the one to which the parallel start relaxed. The list leaves out further states, from −3.0 up.", "The electrons with a U may settle in several states, and this is the lowest that a search found in this cell."]}}